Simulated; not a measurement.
{"formula": "NaYb(CO3)2", "space_group": "Pmc2_1", "property": "altermagnetism and spin splitting", "method": {"name": "r²SCAN", "program": "dft", "known_error": "Its classing of a given order agreed with a second analysis for all 137 antiferromagnets in our tests, so it is as sure as the calculated order and structure."}, "notes": ["The values leave out spin–orbit coupling.", "The remaining notes are on the crystal's structure and ground state.", "r²SCAN binds trivalent Yb too weakly, by about 0.6 eV for each Yb atom beyond its usual error, and divalent YbCl₂ by 0.4, in our tests against measurement. It also puts Yb's filled 4f levels too high, which narrows the gap of a compound of divalent Yb or closes it.", "Beside the open 4f shell of trivalent Ce, Eu or Yb, the gap in r²SCAN usually opens at the 4f levels, and was 4 to 8 times too narrow in our tests on five oxides.", "r²SCAN can choose the wrong magnetic order, or give one to a crystal that really has none."], "caution": "The crystal's structure or ground state is in some doubt; see the notes after the results.", "values": {"is_altermagnet": false, "largest_spin_moment_within_a_sphere_μB": 0.85, "best_other_order_less_best_altermagnet_meV_per_magnetic_atom": -1.6}, "structure": {"cell": {"a": 5.051, "b": 6.285, "c": 6.746}, "sites": [["Na", "2a", 0, 0.0341, 0], ["Yb", "2b", 0.5, 0.3612, 0.3075], ["C", "2a", 0, 0.4771, 0.9771], ["C", "2b", 0.5, 0.0792, 0.7155], ["O", "2a", 0, 0.3422, 0.3932], ["O", "2b", 0.5, 0.2658, 0.6374], ["O", "4c", 0.2251, 0.3862, 0.0115], ["O", "4c", 0.2869, 0.0213, 0.2538]], "relaxed_in": "r²SCAN", "starting_structure": "a guess, made by putting other elements into another crystal's structure, and relaxing or resizing it with learned potentials"}, "ground_state": {"method": "r²SCAN", "program": "dft", "energy_above_hull_meV_per_atom": 31, "magnetic_order": "antiferromagnetic"}, "notes_on_the_results": {"notes": ["In the calculated order, spins are parallel out to 3.80 Å, and opposed in all of the Yb–Yb pairs at 5.05 Å and in none at 5.66 Å. The real crystal's pattern can be another.", "It isn't an altermagnet, since a translation takes one spin's atoms to the other's, which makes the two spins' bands the same at every k-point. Of the orders that were searched, the best altermagnet lies 1.6 meV per Yb higher. That compares the best order of each sort on the structure and k-points of the search's rougher runs, and so leaves out what each gains by relaxing.", "The remaining notes are on the crystal's structure and ground state.", "The crystal lies 31 meV per atom above another structure of this formula, one from our own calculations in space group R-3.", "The ground state's band edges weren't searched for again with spin–orbit coupling, so its gap with that may be too wide."]}}